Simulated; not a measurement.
{"formula": "SrY2O4", "space_group": "Pnma", "property": "surface energy and band edges", "of": {"face": "(1 0 1)", "terminations": ["O (out of SrO2), with Y at 1.52 Å beneath it as cut", "O, with O at 0.22 Å, Y at 0.33 Å, O at 0.65 Å, SrO (out of SrO2) at 0.99 Å and Y at 1.52 Å beneath it as cut"]}, "method": {"name": "r²SCAN on a slab", "program": "dft"}, "notes": ["The cut isn't flat, but goes round some atoms.", "The cut breaks 15.0 Sr–O (2.61 to 2.89 Å) and 7.5 Y–O (2.25 to 2.26 Å) bonds per nm², for the two new faces together.", "The slab's two sides differ, so its energy and stress are their means, and any pair of numbers is in the order of the terminations.", "The slab is bare and stoichiometric. A learned potential (PET-OMat) chose its cut.", "The remaining notes are on the crystal's structure and ground state.", "The gap in r²SCAN is typically 20 to 30% too narrow, by our tests."], "caution": "Some of these results are doubtful; see the notes after them.", "structure": {"cell": {"a": 10.073, "b": 3.409, "c": 11.921}, "sites": [["Sr", "4c", 0.2472, 0.25, 0.1496], ["Y", "4c", 0.0769, 0.25, 0.3879], ["Y", "4c", 0.0771, 0.25, 0.8895], ["O", "4c", 0.075, 0.25, 0.5774], ["O", "4c", 0.2886, 0.25, 0.825], ["O", "4c", 0.3743, 0.25, 0.5199], ["O", "4c", 0.4855, 0.25, 0.2839]], "relaxed_in": "r²SCAN", "starting_structure": "a measured one from the Crystallography Open Database", "slab": {"atoms": 84, "thickness_A": 23.1, "surface_cell": {"a": 3.41, "b": 15.61, "gamma": 90.0}}}, "values": {"mean_surface_energy_J_per_m2": null, "ionisation_energy_eV": null, "electron_affinity_eV": null}, "ground_state": {"method": "r²SCAN", "program": "dft", "energy_above_hull_meV_per_atom": 0, "magnetic_order": "none"}, "notes_on_the_results": {"notes": ["As cut, the slab has an electric field inside, from a polar cut or from charge that passes between its sides, and it wasn't relaxed. Another termination of this face needn't have one. Such a field tilts a slab's levels, and makes its energy depend on its thickness. So its figures are unreliable, and none is given as a value."], "on_the_method": {"known_error": "None applies, since it gives no value."}}, "run_times": {"this_property": ["The learned potential PET-OMat, first guess at the structure, which DFT may not use (28 atoms): 10 s on 4 vCPUs (Intel Xeon).", "The learned potential PET-OMat, screening and relaxations of candidate slabs, 4 runs: from 99 s (at most 128 atoms, 1 face) to 7.2 min (at most 128 atoms, 13 faces) on 16 vCPUs, summing to 15 min.", "r²SCAN relaxation in a fixed cell, 7 runs (cell with vacuum): from 49 s (28 atoms, 10 k-points, 8 steps) to 27 min (112 atoms, 6 k-points, 13 steps) on 16 vCPUs, summing to 70 min.", "r²SCAN single point, 5 runs (28 atoms): from 12 s (36 k-points) to 34 s (48 k-points) on 4 vCPUs (AMD EPYC), summing to 1.8 min.", "r²SCAN single point, 12 runs: from 13 s (56 atoms, 18 k-points) to 24 min (84 atoms, 12 k-points, cell with vacuum) on 16 vCPUs (AMD EPYC), summing to 55 min.", "r²SCAN single point with band energies, 3 runs (cell with vacuum): from 4.7 min (56 atoms, 12 k-points, bands at 23 k-points) to 33 min (168 atoms, 6 k-points, bands at 14 k-points) on 16 vCPUs (AMD EPYC), summing to 44 min.", "r²SCAN single point with band energies, 2 runs (28 atoms, bands at 1 k-point): 11 s (24 k-points) and 26 s (12 k-points) on 4 vCPUs (AMD EPYC).", "HSE06 single point with band energies (28 atoms, 12 k-points, bands at 1 k-point): 99 s on 16 vCPUs (Intel Xeon).", "HSE06 single point, 2 runs (8 k-points, cell with vacuum): 3.6 min (28 atoms) and 12 min (56 atoms) on 16 vCPUs (AMD EPYC).", "HSE06 single point (112 atoms, 4 k-points, cell with vacuum): 71 min on 32 vCPUs (AMD EPYC).", "r²SCAN single point, with its SCF unconverged (84 atoms, 12 k-points, cell with vacuum): 4.9 min on 16 vCPUs (AMD EPYC).", "Together these used 94 vCPU-hours.", "These runs were for 5 cuts of its faces together."]}}